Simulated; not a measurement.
{"formula": "Ba4TiSb4", "space_group": "P4_2/nmc", "property": "point defect", "of": {"defect": "Sb vacancy"}, "method": {"name": "HSE06 supercell at one k-point, with the atoms held where r²SCAN+rVV10 left them after a search in PBEsol, and corrected for its size", "program": "VASP 6.6.1, with our DFT code for the band gap and the permittivities, and pydefect 0.10.1 for the correction", "known_error": "Seven anion vacancies' levels were 0.5 eV from measured ones on average."}, "notes": ["Charges from +3 to −1 were calculated, in a supercell of 54 atoms whose images lie 10.0 Å apart. There, at one mean-value k-point, away from Γ, VASP relaxed eight defect structures with PBEsol, and then, with r²SCAN+rVV10, the best at each charge that the defect held. A relaxation stops, often at its first step in the second functional, once it is predicted to gain under 4 meV more in the first or 8 meV in the second, and that gain is counted. One that runs out of steps may have up to 50 meV left. The size correction (after Kumagai and Oba) uses a static permittivity of 16.5 to 17.0 by axis.", "The remaining notes are on the crystal's structure and ground state.", "Without spin–orbit coupling, a narrow gap in r²SCAN+rVV10 of a compound of Sb, Te, Hg or Tl can be too wide as well as too narrow.", "With spin–orbit coupling a gap in r²SCAN+rVV10 is usually too narrow, so it needn't be nearer the real one than the gap without."], "caution": "Some of these results are doubtful; see the notes after them.", "values": {"stable_charges": null, "transition_levels": null}, "structure": {"origin_choice": 2, "cell": {"a": 9.975, "c": 7.267}, "sites": [["Ba", "8g", 0.25, 0.0228, 0.5653], ["Ti", "2a", 0.75, 0.25, 0.75], ["Sb", "8g", 0.25, 0.5249, 0.0484]], "relaxed_in": "r²SCAN+rVV10", "starting_structure": "a calculated one from the Alexandria database"}, "ground_state": {"method": "r²SCAN+rVV10", "program": "our DFT code", "energy_above_hull_meV_per_atom": 17, "magnetic_order": "none"}, "notes_on_the_results": {"notes": ["VASP then ran HSE06 on six of the defect's structures and on the perfect cell, with the atoms held. Those are the states that were stable in r²SCAN or might become so, and the hybrid hasn't tested any other charge. The valence-band top is the perfect cell's highest level, moved by r²SCAN's step from its k-point to the true top, and the gap of 1.1 eV is HSE06's by our DFT code. These values leave out spin–orbit coupling, which narrows the ground state's gap by 0.15 eV.", "Its levels in HSE06 aren't settled, since not every run finished soundly.", "Counting from the valence-band top, the study from r²SCAN+rVV10's energies, in the same gap, has (+2/+1) at 0.51 eV; (+1/0) at 0.97 eV.", "These further numbers aren't settled. By HSE06's own states, at +2, +1, 0 and −1, (+2/+1) lies 0.39 eV below the conduction-band bottom, and (+1/0) lies 0.38 eV below the conduction-band bottom.", "The remaining notes are on the crystal's structure and ground state.", "Another structure of this formula, one built by analogy with a form of Ba₄TiAs₄, in space group P-43n, lies 17 meV per atom below the crystal."]}, "run_times": {"this_property": ["Our DFT code, r²SCAN single point, 2 runs (18 atoms): 16 s (16 k-points) and 27 s (54 k-points) on 4 vCPUs (AMD EPYC).", "Our DFT code, r²SCAN single point with band energies, 3 runs (18 atoms, 54 k-points): from 12 s (bands at 9 k-points) to 19 s (bands at 38 k-points) on 16 vCPUs (AMD EPYC), summing to 43 s.", "Our DFT code, HSE06 single point with band energies (18 atoms, 36 k-points, bands at 5 k-points): 5.9 min on 32 vCPUs (Intel Xeon).", "Our DFT code, r²SCAN single point with band energies (18 atoms, 36 k-points, bands at 4 k-points): 32 s on 4 vCPUs (Intel Xeon).", "Our DFT code, r²SCAN DFPT Γ-point phonons, permittivity and Born charges with their ground state (18 atoms, 54 k-points, further k-points of its own for the field's response): 1.8 min on 16 vCPUs (AMD EPYC).", "pydefect, finite-size charge corrections, 17 runs: 2 to 3 s each on 4 vCPUs, summing to 38 s.", "Its runs, timed or not, include those on the perfect crystal, and the semilocal search for the defect's structures."]}}